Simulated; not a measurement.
{"material": "amorphous Si₄₃B₃₁Al₂₀Y₆ oxynitride with 45% N", "family": "silicate glasses and oxynitrides", "design": {"base": "Si", "second": "Al", "second_percent": 20, "third": "Y", "third_percent": 6, "fourth": "B", "fourth_percent": 31, "nitrogen": 45}, "nominal_atomic_percent": {"Al": 8.33, "B": 12.92, "N": 26.25, "O": 32.08, "Si": 17.92, "Y": 2.5}, "method": "One cell of this glass, which learned potentials quenched from the melt and DFT then relaxed. One cell's values scatter about the glass's. Springs kept the hot anions from pairing. So fast a quench leaves more disorder than a real glass has, and the composition may really crystallise or unmix. VASP then calculated the cells in r²SCAN+rVV10 at one k-point, without spin. A cell counts as relaxed if no force is over 0.15 eV/Å. A learned potential proposes how the ions follow a strain or a field, and directions in which it slides are pinned. That can leave one cell's modulus a fifth too high. The moduli are Voigt's averages, an upper bound. Neighbours are counted within 1.32 times the cation's usual distance to its three nearest anions, and their means are over the cations. The mean bond length averages each kind of bond's median. The formation energy is from the elements' crystals and molecules, whose runs had their own cutoff and k-meshes, with no correction. The electrons' responses are plain r²SCAN's. The spectrum is of independent electrons on a finer mesh, with the empty bands raised by HSE06's shift. Tauc's line is fitted where α is 30,000 to 200,000 per cm, and no gap is given where it ends well below the cells' lowest transitions. The index is at 633 nm, from ε∞ in a finite field, with that spectrum's dispersion.", "check_against_measurements": {"summary": "Against measurements on dense films and bulk glasses of oxides and oxynitrides, this method's mean error, and its root-mean-square error in a change, were: density 1% low and 5% (45 cases); Young's modulus 18% low and 21% (29 cases); index 1% high and 3% (34 cases); dielectric constant κ 3% low and 37% (76 cases); Tauc gap 13% low and 23% (31 cases, and 1 with no value). Over amorphous materials of all sorts, they were 1% high and 2% for 50 bond lengths, and 1% high and 13% for 53 coordination numbers. No formation energy or thermal conductivity was compared.", "properties": {"density": {"bar": "met", "least_change_taken_as_resolved": "12%"}, "Young's modulus": {"bar": "missed, with an error in a change of 21% (23% among films), against a bar of 11% and 64% for predicting no change", "least_change_taken_as_resolved": "26%"}, "refractive index": {"bar": "missed, with an error in a change of 4.1% among films, against a bar of 3.5% and 19% for predicting no change", "least_change_taken_as_resolved": "7%"}, "dielectric constant κ": {"bar": "missed, with an error in a change of 37% (45% among films), against a bar of 15% and 90% for predicting no change", "least_change_taken_as_resolved": "45%"}, "Tauc gap": {"bar": "missed, with an error in a change of 23%, against a bar of 9% and 39% for predicting no change", "least_change_taken_as_resolved": "26%"}, "mean bond length": {"bar": "missed, with an error in a change of 2.7% among films, against a bar of 2% and 22% for predicting no change", "least_change_taken_as_resolved": "4%"}, "mean coordination number": {"bar": "missed, with an error in a change of 13% (15% among films), against a bar of 10% and 69% for predicting no change", "least_change_taken_as_resolved": "17%"}}}, "caution": "Some of these results are doubtful; see the notes after them.", "atoms_in_the_cell": {"Al": 9, "B": 13, "N": 27, "O": 33, "Si": 18, "Y": 3}, "density_g_per_cm3": 2.85, "youngs_modulus_gpa": 121.452, "mean_coordination": 3.953, "mean_bond_length_angstrom": 1.749, "formation_energy_ev_per_atom": -2.074, "bulk_modulus_gpa": 94.679, "shear_modulus_gpa": 47.214, "failures": [], "structure_from_the_learned_potential": {"cubic_cell_side_angstrom": 10.655, "positions_angstrom": {"Al": [[8.631, 7.789, 1.529], [9.948, 3.765, 2.035], [2.293, 0.665, 1.309], [3.468, 3.668, 6.967], [4.229, 3.321, 10.346], [3.32, 5.968, 1.971], [7.124, 4.761, 10.629], [8.678, 9.636, 4.026], [4.651, 0.467, 6.392]], "B": [[5.707, 6.958, 1.268], [7.063, 4.503, 2.6], [5.354, 3.791, 4.66], [0.534, 2.29, 10.171], [7.094, 4.545, 5.188], [6.489, 9.336, 9.131], [7.291, 0.672, 8.01], [9.503, 1.134, 3.449], [5.184, 4.441, 8.711], [7.8, 7.081, 8.883], [9.972, 7.337, 4.147], [1.293, 5.397, 3.752], [6.873, 10.156, 5.938]], "N": [[1.184, 0.451, 7.597], [10.376, 9.524, 9.419], [8.32, 9.388, 0.753], [2.783, 5.728, 3.705], [1.254, 1.116, 10.448], [1.788, 1.685, 4.547], [10.06, 0.134, 4.321], [6.624, 7.931, 8.833], [10.042, 2.429, 3.293], [7.184, 9.304, 5.007], [3.795, 7.567, 8.635], [0.912, 4.812, 2.341], [8.79, 1.12, 0.047], [3.8, 10.25, 1.48], [8.947, 7.977, 3.34], [0.451, 6.741, 3.578], [2.429, 5.904, 6.56], [3.892, 3.924, 8.641], [10.409, 2.463, 8.876], [7.86, 5.608, 5.679], [0.834, 4.414, 4.819], [6.373, 4.735, 3.873], [5.203, 9.819, 9.663], [0.436, 3.482, 0.377], [7.596, 10.228, 8.869], [6.434, 0.417, 6.82], [3.648, 9.945, 7.247]], "O": [[2.072, 7.086, 1.374], [10.027, 6.748, 0.915], [8.441, 4.575, 2.39], [6.302, 0.596, 1.181], [5.891, 3.862, 9.764], [4.588, 7.261, 5.02], [1.623, 3.407, 7.171], [3.842, 2.072, 6.259], [5.397, 6.452, 0.005], [4.281, 1.645, 10.559], [10.328, 2.342, 6.065], [8.502, 3.776, 10.113], [1.391, 6.196, 9.013], [2.449, 9.666, 9.624], [2.356, 2.302, 1.996], [6.314, 4.404, 1.479], [8.778, 7.015, 7.936], [6.409, 3.436, 5.655], [9.85, 7.369, 5.552], [4.346, 4.582, 5.602], [3.245, 4.438, 0.876], [5.694, 5.606, 8.181], [1.556, 8.324, 7.362], [1.797, 9.679, 5.164], [10.301, 5.248, 7.134], [4.665, 7.129, 2.141], [4.17, 0.294, 4.607], [7.801, 1.927, 8.225], [6.948, 7.152, 1.775], [1.559, 10.306, 2.703], [4.53, 2.877, 3.924], [7.991, 6.213, 9.946], [8.325, 0.573, 2.829]], "Si": [[0.527, 2.007, 7.409], [1.078, 0.13, 4.181], [1.819, 3.666, 1.39], [7.869, 0.305, 1.234], [5.271, 6.921, 9.056], [1.047, 10.475, 9.316], [3.796, 9.305, 8.815], [2.297, 6.991, 7.968], [3.564, 6.014, 5.16], [0.651, 6.542, 1.912], [9.116, 6.285, 6.499], [3.515, 1.808, 4.6], [8.784, 2.297, 9.487], [0.418, 2.766, 4.637], [2.012, 9.786, 6.801], [4.908, 0.23, 0.41], [1.074, 4.841, 6.422], [8.976, 10.1, 9.967]], "Y": [[6.738, 7.098, 4.231], [3.416, 9.029, 3.177], [10.222, 5.357, 9.572]]}}, "structure_relaxed_by_dft": {"cubic_cell_side_angstrom": 10.631, "positions_angstrom": {"Al": [[8.611, 7.777, 1.516], [9.896, 3.763, 1.966], [2.311, 0.674, 1.295], [3.503, 3.649, 6.986], [4.301, 3.359, 10.383], [3.368, 5.959, 1.978], [7.242, 4.67, 0.191], [8.628, 9.644, 3.963], [4.624, 0.463, 6.343]], "B": [[5.685, 6.979, 1.306], [6.873, 4.468, 2.549], [5.353, 3.751, 4.674], [0.54, 2.277, 10.14], [7.118, 4.482, 5.197], [6.498, 9.318, 9.088], [7.285, 0.665, 7.954], [9.435, 1.182, 3.43], [5.288, 4.431, 8.733], [7.758, 7.015, 8.95], [9.956, 7.343, 4.167], [1.299, 5.393, 3.756], [6.841, 10.134, 5.89]], "N": [[1.172, 0.423, 7.563], [10.372, 9.487, 9.433], [8.283, 9.383, 0.746], [2.796, 5.692, 3.703], [1.266, 1.11, 10.414], [1.754, 1.685, 4.517], [10.011, 0.168, 4.269], [6.624, 7.908, 8.859], [9.933, 2.499, 3.298], [7.123, 9.302, 4.925], [3.806, 7.546, 8.575], [0.885, 4.822, 2.333], [8.769, 1.133, 0.02], [3.802, 10.205, 1.453], [8.934, 7.966, 3.337], [0.475, 6.767, 3.602], [2.447, 5.867, 6.552], [3.999, 3.902, 8.641], [10.408, 2.439, 8.835], [7.865, 5.565, 5.677], [0.829, 4.412, 4.814], [6.405, 4.669, 3.88], [5.206, 9.834, 9.592], [0.419, 3.457, 0.386], [7.611, 10.191, 8.795], [6.407, 0.414, 6.78], [3.635, 9.894, 7.177]], "O": [[2.115, 7.104, 1.42], [10.032, 6.766, 0.928], [8.237, 4.484, 1.974], [6.279, 0.647, 1.139], [5.978, 3.895, 9.823], [4.603, 7.219, 5.058], [1.652, 3.381, 7.164], [3.812, 2.06, 6.231], [5.242, 6.56, 0.068], [4.241, 1.671, 10.563], [10.298, 2.342, 6.053], [8.529, 3.78, 10.001], [1.422, 6.149, 9.001], [2.464, 9.642, 9.569], [2.344, 2.306, 2.004], [6.013, 4.445, 1.511], [8.762, 6.876, 8.012], [6.416, 3.38, 5.667], [9.804, 7.361, 5.582], [4.365, 4.547, 5.604], [3.218, 4.447, 0.87], [5.76, 5.612, 8.205], [1.545, 8.276, 7.328], [1.748, 9.638, 5.125], [10.299, 5.215, 7.131], [4.7, 7.131, 2.264], [4.131, 0.286, 4.561], [7.794, 1.921, 8.165], [6.948, 7.118, 1.789], [1.546, 10.294, 2.666], [4.525, 2.863, 3.909], [7.935, 6.202, 10.063], [8.262, 0.602, 2.806]], "Si": [[0.547, 1.989, 7.38], [1.055, 0.134, 4.143], [1.804, 3.669, 1.388], [7.839, 0.33, 1.205], [5.261, 6.91, 9.074], [1.058, 10.444, 9.292], [3.806, 9.282, 8.754], [2.311, 6.959, 7.945], [3.574, 5.974, 5.162], [0.676, 6.565, 1.932], [9.103, 6.246, 6.52], [3.481, 1.805, 4.562], [8.786, 2.295, 9.412], [0.388, 2.78, 4.62], [1.992, 9.739, 6.762], [4.889, 0.242, 0.376], [1.092, 4.814, 6.418], [8.958, 10.078, 9.93]], "Y": [[6.706, 7.09, 4.25], [3.381, 8.986, 3.138], [10.184, 5.387, 9.536]]}}, "notes_on_the_results": {"known_limit": "Over the 6 cells of amorphous Si₄₃B₃₁Al₂₀Y₆ oxynitride with 45% N, 11 of the 79 B atoms have only two neighbours. The learned potential's fast quench often leaves such atoms, so boron's coordination here, and the properties that depend on it, needn't be a real glass's."}, "run_times": ["melt and quench on the learned potential PET-MAD-S 1.6 (with VASP's single points, to correct its pressure), 6 runs (101 to 103 atoms): 7,199 to 8,306 s each on 4 vCPUs (AMD EPYC).", "r²SCAN+rVV10 relaxation in VASP, 6 runs (101 to 103 atoms): 221 to 922 s each on 16 vCPUs (AMD EPYC, Intel Xeon).", "r²SCAN response to a field in VASP, 4 runs (101 to 103 atoms): 880 to 1,828 s each on 16 vCPUs (AMD EPYC).", "r²SCAN+rVV10 force constants in VASP, 4 runs (101 to 103 atoms): 406 to 502 s each on 16 vCPUs (AMD EPYC, Intel Xeon).", "r²SCAN+rVV10 elastic constants in VASP, 6 runs (101 to 103 atoms): 460 to 838 s each on 16 vCPUs (AMD EPYC, Intel Xeon).", "HSE06 levels in VASP, 4 runs (101 to 103 atoms): 104 to 136 s each on 16 vCPUs (AMD EPYC, Intel Xeon).", "r²SCAN optical spectrum in VASP, 4 runs (101 to 103 atoms): 310 to 420 s each on 16 vCPUs (AMD EPYC, Intel Xeon)."]}